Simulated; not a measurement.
{"material": "Nb(110) on HfO₂(111) (baddeleyite structure)", "family": "metal films on oxides and halides", "design": {"metal": "Nb(110)", "substrate": "HfO2(111)"}, "interface": "Nb(110) on HfO₂(111) (baddeleyite structure)", "metal_structure": "bcc", "model": "A clean film on a clean face, at 0 K. It is strained to a common cell with at least six of its atoms to a layer, and never to a smaller one or a multiple of that, even where the two lattices match, so it usually meets the face at many different sites. The work of adhesion is the work to part them, or twice the metal's surface energy if that is less. The contact angle follows from it by the Young–Dupré equation.", "method": "r²SCAN+rVV10 with PAW at 450 eV, in the DFT code. The learned potential PET-MAD searched for the face's reconstruction and the film's placing, and DFT relaxed the lowest that it found, with the ceramic's lower half held and the film's outer layers rigid. There is no dipole correction. Each material's crystal and surface energy, and an insulator's band edges, were calculated once beforehand, and aren't among this design's timed runs.", "check_against_measurements": {"summary": "The work of adhesion was compared with published wetting, mostly read at second hand (Harding 1970, Ogino 1973, Li 1992, Gladkikh 2015, and others). Nearly all is of liquid drops, whose works were divided by 0.78, the median ratio of the liquids' measured tensions to the calculated surface energies. On 46 pairs, changes were 0.73 J/m² off, against 0.84 for predicting none, but changes of substrate alone were no better than predicting none, and Fe, Co and Ni on silica came out about 1 J/m² too low. So the least change is supported only for a change of metal. A single contact angle, fitted to all pairs, does better, at 0.60. Pairs that reacted in the laboratory were left out, though some are allowed here, such as Ti on MgO. The angle was not scored, and the height and the barrier are unchecked. Three pairs that were found later, on Y₂O₃ and BaTiO₃, were missed by 0.4 to 0.6 J/m², and leave those figures nearly as they are. Only 16 of the listed crystals were compared, so the rest are unchecked, as are films of Sb, Bi and compounds.", "properties": {"work of adhesion": {"bar": "missed, with an error in a change of 0.73 J/m² where at most 0.45 was allowed, and 73% of signs right where 80% were needed", "least_change_taken_as_resolved": "0.8 J/m²"}}, "failed": {"a work of adhesion's change between two substrates": "an error in a change of 0.68 J/m², against a bar of 0.45 and 0.60 for predicting no change"}}, "work_of_adhesion_J_per_m2": 2.09, "work_to_part_J_per_m2": 2.09, "work_to_part_before_sides_relax_J_per_m2": 3.01, "work_to_part_by_PET_MAD_J_per_m2": 1.68, "given_back_as_sides_relax_J_per_m2": {"film": 0.22, "ceramic": 0.71}, "contact_angle_degrees": 99, "metal_surface_energy_J_per_m2": 2.48, "ceramic_surface_energy_mean_of_both_faces_J_per_m2": 1.7, "first_layer_above_highest_ceramic_atom_angstrom": 1.37, "first_layer_to_nearest_ceramic_atom": {"Nb–O": {"least_angstrom": 2.05, "mean_angstrom": 2.28, "film_atoms": 13, "film_atoms_near_the_least": 11, "near_means_within_angstrom": 0.35}, "Nb–Hf": {"least_angstrom": 2.85, "mean_angstrom": 3.17, "film_atoms": 13, "film_atoms_near_the_least": 9, "near_means_within_angstrom": 0.35}}, "in_the_top_angstrom_of_a_cell_of_the_bare_face": "4 O and 1 Hf", "area_angstrom2": 97.4, "film_principal_strains": [0.0172, -0.0408], "angle_as_laid_between_film_shortest_in_plane_bond_and_face_shortest_repeat_degrees": 20.8, "k_mesh": [4, 2, 1], "electron_barrier_with_HSE06_edges_eV": 1.47, "ceramic_HSE06_gap_on_its_mesh_eV": 5.71, "barrier_range_over_the_middle_atoms_eV": 0.9, "barrier_definition": "The bulk's HSE06 conduction edge, lined up on the electrostatic potential at the slab's middle atoms, less the slab's r²SCAN+rVV10 Fermi level. The range is the span of those atoms' line-ups. That span is between single sites of a thin, relaxed slab, and isn't the mean's error. In 173 test designs the innermost atoms alone moved the mean by at most about 0.25 eV.", "bulk_HSE06_and_r2SCAN_edges_seconds_on_16_CPUs": 60, "crystals": ["HfO₂ is indexed in P21/c, with a = 5.092 Å, b = 5.184 Å, c = 5.259 Å, β = 99.3°, as DFT relaxed it."], "structure_relaxed_by_PET_MAD": {"cell_angstrom": [[7.267, 0.0, 0.0], [1.064, 13.404, 0.0], [0.0, 0.0, 27.674]], "elements": ["O", "O", "O", "O", "O", "O", "O", "O", "Hf", "Hf", "Hf", "Hf", "Hf", "Hf", "Hf", "Hf", "O", "O", "O", "O", "O", "O", "O", "O", "O", "O", "O", "O", "O", "O", "O", "O", "Hf", "Hf", "Hf", "Hf", "Hf", "Hf", "Hf", "Hf", "O", "O", "O", "O", "O", "O", "O", "O", "O", "O", "O", "O", "O", "O", "O", "O", "Hf", "Hf", "Hf", "Hf", "Hf", "Hf", "Hf", "Hf", "O", "O", "O", "O", "O", "O", "O", "O", "Nb", "Nb", "Nb", "Nb", "Nb", "Nb", "Nb", "Nb", "Nb", "Nb", "Nb", "Nb", "Nb", "Nb", "Nb", "Nb", "Nb", "Nb", "Nb", "Nb", "Nb", "Nb", "Nb", "Nb", "Nb", "Nb", "Nb", "Nb", "Nb", "Nb", "Nb", "Nb", "Nb", "Nb", "Nb", "Nb", "Nb", "Nb", "Nb", "Nb", "Nb", "Nb", "Nb", "Nb", "Nb", "Nb", "Nb", "Nb", "Nb", "Nb", "Nb", "Nb"], "positions_angstrom": [[3.306, 3.54, 5.5], [7.472, 10.242, 5.5], [6.206, 2.864, 5.762], [3.104, 9.566, 5.762], [1.013, 5.406, 5.832], [5.178, 12.108, 5.832], [4.812, 6.222, 6.024], [1.711, 12.924, 6.024], [2.962, 5.24, 6.432], [7.127, 11.941, 6.432], [6.527, 4.831, 6.506], [3.426, 11.533, 6.506], [4.325, 2.302, 6.684], [1.224, 9.004, 6.684], [0.366, 1.568, 6.77], [4.532, 8.27, 6.77], [5.73, 0.674, 7.08], [2.629, 7.376, 7.08], [2.417, 1.566, 7.152], [6.583, 8.268, 7.152], [4.611, 4.088, 7.614], [1.51, 10.79, 7.614], [0.294, 3.426, 7.744], [4.459, 10.128, 7.744], [6.773, 5.786, 8.302], [3.672, 12.488, 8.302], [2.439, 5.121, 8.471], [6.604, 11.823, 8.471], [0.431, 0.906, 8.705], [4.596, 7.608, 8.705], [4.34, 1.838, 8.887], [1.239, 8.54, 8.887], [2.438, 0.87, 9.251], [6.603, 7.572, 9.251], [5.83, 0.379, 9.336], [2.729, 7.081, 9.336], [0.58, 4.411, 9.484], [4.746, 11.113, 9.484], [3.982, 3.918, 9.584], [0.92, 10.607, 9.602], [2.088, 2.947, 9.964], [6.299, 9.647, 9.958], [5.954, 3.929, 10.171], [2.9, 10.67, 10.176], [0.881, 6.36, 10.351], [5.047, 13.105, 10.359], [3.75, 5.68, 10.563], [7.837, 12.345, 10.658], [6.258, 1.376, 11.123], [3.183, 8.121, 11.083], [1.823, 0.728, 11.374], [6.021, 7.417, 11.317], [3.974, 3.038, 11.642], [1.004, 9.787, 11.63], [0.625, 4.098, 11.781], [4.95, 10.897, 11.753], [5.957, 3.155, 12.139], [3.019, 9.862, 12.148], [2.087, 2.67, 12.179], [6.393, 9.348, 12.133], [8.306, 13.37, 12.344], [4.123, 6.717, 12.299], [7.483, 6.145, 12.367], [4.448, 12.887, 12.374], [5.545, 5.195, 12.673], [2.658, 11.906, 12.687], [2.213, 6.168, 12.837], [6.388, 13.379, 13.377], [0.19, 1.988, 13.329], [4.597, 8.714, 13.192], [2.876, 1.279, 13.657], [7.379, 7.962, 13.442], [12.392, 4.977, 14.821], [9.579, 5.878, 14.844], [6.68, 7.033, 15.264], [11.043, 8.135, 15.133], [8.31, 9.202, 14.967], [5.426, 10.219, 15.043], [10.018, 11.386, 14.843], [7.345, 12.142, 15.027], [12.106, 13.32, 15.179], [9.487, 14.332, 15.104], [6.919, 15.221, 15.024], [11.637, 16.35, 15.074], [7.775, 3.887, 15.074], [5.356, 3.435, 17.426], [9.91, 4.474, 17.444], [7.179, 5.463, 17.456], [11.671, 6.51, 17.431], [8.924, 7.564, 17.394], [6.141, 8.601, 17.423], [10.655, 9.634, 17.419], [7.956, 10.632, 17.434], [12.516, 11.662, 17.472], [9.811, 12.693, 17.459], [7.177, 13.744, 17.435], [11.781, 14.783, 17.458], [9.11, 15.815, 17.412], [12.078, 4.969, 19.843], [9.365, 6.0, 19.843], [6.652, 7.031, 19.843], [11.206, 8.062, 19.843], [8.492, 9.093, 19.843], [5.78, 10.124, 19.843], [10.333, 11.155, 19.843], [7.62, 12.186, 19.843], [12.174, 13.217, 19.843], [9.461, 14.248, 19.843], [6.748, 15.279, 19.843], [11.301, 16.31, 19.843], [7.524, 3.938, 19.843], [5.247, 3.422, 22.174], [9.801, 4.453, 22.174], [7.088, 5.484, 22.174], [11.642, 6.515, 22.174], [8.929, 7.546, 22.174], [6.216, 8.577, 22.174], [10.769, 9.608, 22.174], [8.056, 10.64, 22.174], [12.61, 11.67, 22.174], [9.897, 12.702, 22.174], [7.184, 13.733, 22.174], [11.738, 14.764, 22.174], [9.025, 15.795, 22.174]]}, "structure_relaxed_by_DFT": {"cell_angstrom": [[7.267, 0.0, 0.0], [1.064, 13.404, 0.0], [0.0, 0.0, 27.674]], "elements": ["O", "O", "O", "O", "O", "O", "O", "O", "Hf", "Hf", "Hf", "Hf", "Hf", "Hf", "Hf", "Hf", "O", "O", "O", "O", "O", "O", "O", "O", "O", "O", "O", "O", "O", "O", "O", "O", "Hf", "Hf", "Hf", "Hf", "Hf", "Hf", "Hf", "Hf", "O", "O", "O", "O", "O", "O", "O", "O", "O", "O", "O", "O", "O", "O", "O", "O", "Hf", "Hf", "Hf", "Hf", "Hf", "Hf", "Hf", "Hf", "O", "O", "O", "O", "O", "O", "O", "O", "Nb", "Nb", "Nb", "Nb", "Nb", "Nb", "Nb", "Nb", "Nb", "Nb", "Nb", "Nb", "Nb", "Nb", "Nb", "Nb", "Nb", "Nb", "Nb", "Nb", "Nb", "Nb", "Nb", "Nb", "Nb", "Nb", "Nb", "Nb", "Nb", "Nb", "Nb", "Nb", "Nb", "Nb", "Nb", "Nb", "Nb", "Nb", "Nb", "Nb", "Nb", "Nb", "Nb", "Nb", "Nb", "Nb", "Nb", "Nb", "Nb", "Nb", "Nb", "Nb"], "positions_angstrom": [[3.306, 3.54, 5.5], [7.472, 10.242, 5.5], [6.206, 2.864, 5.762], [3.104, 9.566, 5.762], [1.013, 5.406, 5.832], [5.178, 12.108, 5.832], [4.812, 6.222, 6.024], [1.711, 12.924, 6.024], [2.962, 5.24, 6.432], [7.127, 11.941, 6.432], [6.527, 4.831, 6.506], [3.426, 11.533, 6.506], [4.325, 2.302, 6.684], [1.224, 9.004, 6.684], [0.366, 1.568, 6.77], [4.532, 8.27, 6.77], [5.73, 0.674, 7.08], [2.629, 7.376, 7.08], [2.417, 1.566, 7.152], [6.583, 8.268, 7.152], [4.611, 4.088, 7.614], [1.51, 10.79, 7.614], [0.294, 3.426, 7.744], [4.459, 10.128, 7.744], [6.773, 5.786, 8.302], [3.672, 12.488, 8.302], [2.439, 5.121, 8.471], [6.604, 11.823, 8.471], [0.431, 0.906, 8.705], [4.596, 7.608, 8.705], [4.34, 1.838, 8.887], [1.239, 8.54, 8.887], [2.438, 0.87, 9.251], [6.603, 7.572, 9.251], [5.83, 0.379, 9.336], [2.729, 7.081, 9.336], [0.58, 4.411, 9.484], [4.746, 11.113, 9.484], [3.986, 3.913, 9.602], [0.926, 10.608, 9.617], [2.078, 2.946, 9.938], [6.287, 9.645, 9.933], [5.956, 3.948, 10.142], [2.895, 10.688, 10.145], [0.882, 6.361, 10.328], [5.043, 13.105, 10.344], [3.72, 5.666, 10.558], [7.808, 12.335, 10.647], [6.258, 1.385, 11.088], [3.192, 8.132, 11.042], [1.82, 0.723, 11.346], [6.022, 7.403, 11.281], [3.978, 3.002, 11.594], [1.01, 9.752, 11.582], [0.62, 4.088, 11.751], [4.938, 10.89, 11.718], [5.957, 3.152, 12.138], [3.017, 9.862, 12.143], [2.091, 2.662, 12.192], [6.394, 9.346, 12.113], [8.281, 13.384, 12.334], [4.122, 6.72, 12.283], [7.48, 6.139, 12.345], [4.41, 12.876, 12.367], [5.522, 5.191, 12.624], [2.629, 11.894, 12.646], [2.193, 6.219, 12.79], [6.381, 13.326, 13.334], [0.189, 1.978, 13.303], [4.6, 8.717, 13.135], [2.884, 1.246, 13.622], [7.347, 7.949, 13.393], [12.346, 4.962, 14.786], [9.549, 5.91, 14.811], [6.658, 7.0, 15.212], [11.07, 8.142, 15.076], [8.331, 9.177, 14.938], [5.472, 10.192, 15.023], [10.087, 11.333, 14.874], [7.408, 12.123, 14.999], [12.182, 13.3, 15.14], [9.537, 14.29, 15.056], [6.939, 15.239, 14.985], [11.611, 16.362, 15.037], [7.75, 3.87, 15.017], [5.359, 3.436, 17.37], [9.903, 4.468, 17.388], [7.171, 5.447, 17.396], [11.644, 6.488, 17.361], [8.89, 7.53, 17.341], [6.145, 8.558, 17.378], [10.676, 9.594, 17.379], [8.002, 10.616, 17.384], [12.571, 11.659, 17.401], [9.867, 12.687, 17.386], [7.194, 13.727, 17.39], [11.786, 14.793, 17.413], [9.115, 15.805, 17.369], [12.087, 4.958, 19.737], [9.374, 5.99, 19.737], [6.661, 7.021, 19.737], [11.215, 8.052, 19.737], [8.502, 9.083, 19.737], [5.789, 10.114, 19.737], [10.342, 11.145, 19.737], [7.629, 12.176, 19.737], [12.183, 13.207, 19.737], [9.47, 14.238, 19.737], [6.757, 15.269, 19.737], [11.31, 16.3, 19.737], [7.533, 3.927, 19.737], [5.256, 3.412, 22.067], [9.81, 4.443, 22.067], [7.097, 5.474, 22.067], [11.651, 6.505, 22.067], [8.938, 7.536, 22.067], [6.225, 8.567, 22.067], [10.778, 9.598, 22.067], [8.065, 10.629, 22.067], [12.619, 11.66, 22.067], [9.906, 12.692, 22.067], [7.193, 13.723, 22.067], [11.747, 14.754, 22.067], [9.034, 15.785, 22.067]]}, "notes_on_the_results": {"warnings": ["The ceramic's top, from which the height is taken, is at its highest O, and 0.30 Å above the bare face's. Of the atoms in its outer 1 Å, 3 of 8 O have risen by 0.23 to 0.33 Å and 3 of 8 O have sunk by 0.16 to 0.21 Å. The rest have kept their heights within 0.1 Å."]}, "run_times": ["search of a film's placings with PET-MAD (124 atoms): 134 s on 16 vCPUs (AMD EPYC).", "r²SCAN+rVV10 relaxation of a slab, 5 runs (52 to 124 atoms): 46 to 468 s each on 16 vCPUs (AMD EPYC, Intel Xeon).", "r²SCAN+rVV10 levels of a slab (124 atoms): 115 s on 16 vCPUs (AMD EPYC)."]}